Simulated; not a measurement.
{"formula": "CsGdZnTe2Se", "space_group": "Cmcm", "property": "effective masses", "method": {"name": "r²SCAN+rVV10 without spin–orbit coupling or phonons, as the bare bands' conductivity masses, averaged over each edge's carriers at 300 K", "program": "The DFT code and BoltzTraP2 26.3.1", "known_error": "We have no test on magnets, whose masses depend strongly on the functional."}, "notes": ["A carrier's mass is the harmonic mean over directions.", "The distance to the next band is the least at one k-point, among the states within 0.1 eV of the edge.", "Spin–orbit coupling on its heavy atoms can change the masses markedly.", "The moments are held in their order, which a real crystal may have lost at 300 K. Another order, even of nearly the same energy, can halve or double a heavy mass.", "The remaining notes are on the crystal's structure and ground state.", "The gap in r²SCAN+rVV10 is typically 20 to 30% too narrow, by our tests.", "With spin–orbit coupling a gap in r²SCAN+rVV10 is usually too narrow, so it needn't be nearer the real one than the gap without.", "r²SCAN+rVV10 can choose the wrong magnetic order, or give one to a crystal that really has none."], "caution": "The crystal's structure or ground state is in some doubt; see the notes after the results.", "structure": {"cell": {"a": 4.321, "b": 16.365, "c": 11.286}, "sites": [["Cs", "4c", 0, 0.2708, 0.25], ["Gd", "4a", 0, 0, 0], ["Zn", "4c", 0, 0.5428, 0.25], ["Te", "8f", 0, 0.3705, 0.555], ["Se", "4c", 0, 0.9549, 0.25]], "relaxed_in": "r²SCAN+rVV10", "starting_structure": "a calculated one from the Open Quantum Materials Database"}, "values": {"electron_mass_mₑ": 0.69, "electron_masses_by_direction_mₑ": {"along a": 0.36, "along c": 0.77, "along b": 3.4}, "electron_density_of_states_mass_mₑ": 0.77, "effective_density_of_conduction_states_at_300_K_per_cm3": 1.7e+19, "distance_to_the_next_conduction_band_of_its_spin_eV": 0.04, "hole_mass_mₑ": 0.55, "hole_masses_by_direction_mₑ": {"along a": 0.2, "along b": 2.1, "along c": 16}, "hole_density_of_states_mass_mₑ": 1.5, "effective_density_of_valence_states_at_300_K_per_cm3": 4.8e+19, "distance_to_the_next_valence_band_of_its_spin_eV": 0.0}, "ground_state": {"method": "r²SCAN+rVV10", "program": "dft", "energy_above_hull_meV_per_atom": 3, "magnetic_order": "antiferromagnetic"}, "notes_on_the_results": {"notes": ["The magnetic cell is twice as large as the crystal's primitive cell. That folds the bands, so the next band can be the same one, brought from another wavevector.", "The remaining notes are on the crystal's structure and ground state.", "The ground state's band edges weren't searched for again with spin–orbit coupling, so its gap with that may be too wide."]}, "run_times": {"this_property": ["r²SCAN+rVV10 single point with band energies, 6 runs (24 atoms, 72 k-points, spin-polarised): from 1.7 min (bands at 26 k-points) to 7.1 min (bands at 320 k-points) on 16 vCPUs, summing to 23 min.", "BoltzTraP2, band interpolation and Boltzmann transport (24 atoms, 40 bands, 682 irreducible k-points): 19 s on 4 vCPUs (AMD EPYC).", "Together these used 6.2 vCPU-hours."]}}